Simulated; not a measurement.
{"material": "monolayer Bi₂Se₃ on NiAl(110)", "family": "contacts to monolayer semiconductors", "design": {"channel": "Bi2Se3", "contact": "NiAl", "face": null}, "system": "monolayer Bi₂Se₃ on NiAl(110)", "channel": "Bi₂Se₃", "contact": "NiAl", "contact_structure": "B2", "contact_face": "(110)", "method": "One unstrained sheet on a slab of the contact, relaxed in r²SCAN+rVV10 by our DFT code, with 0.1 eV of Gaussian smearing, from a structure that the learned potential PET-MAD had chosen and relaxed. The Fermi level and the electrostatic potential are from r²SCAN+rVV10 single points in our DFT code. The work of separation is from r²SCAN+rVV10 single points on the whole and its two parts, in our DFT code. The free sheet's HSE06 band edges, from our DFT code, with spin–orbit shifts from HSE06 runs with and without the coupling in our DFT code, are placed by the electrostatic potential at the sheet's innermost atoms. The values are the cells' weighted mean. The check against measurements used spin–orbit shifts from r²SCAN+rVV10 in VASP, and wasn't repeated with the shifts that are used here.", "check_against_measurements": {"summary": "Against published spectra of 18 monolayers on clean conductors (such as those of Bruix et al.), hole barriers were 0.20 eV off (root mean square, and 0.64 at worst), and the change from one channel to another 0.13 eV off, while three monolayer transistors' electron barriers (Xing et al. and Liu et al.) were 0.16 to 0.63 eV under the calculated ones. The change from one contact to another is much less sure: in those spectra it was 0.23 eV off, no better than predicting no change (0.20), and in devices, mostly of thicker flakes that were calculated as one sheet, it was 0.34 eV off against 0.42, a gain that rests on one laboratory's series, with only 5 of 14 large calculated changes measured at half their size or more. One more measured contact gave no result, as its relaxation didn't settle. A later comparison, with one spectrum each of MoSSe, WSSe, PtTe₂, phosphorene, arsenene and PbI₂ (such as that of Sakano et al.), was worse: their hole barriers were 0.38 eV off (0.73 for phosphorene), and a change of channel 0.41 eV, against 0.73 for predicting none. Beyond those, only the dichalcogenides of Mo and W, PtSe₂, InSe and GaSe were compared. The other properties, the metallic compounds and most of the other contacts weren't.", "properties": {"electron barrier": {"bar": "missed, with an error of 0.23 eV in a change of contact in spectra, against 0.20 for predicting no change, though it met the bar in devices and, over all the spectra, for a change of channel", "least_change_taken_as_resolved": "0.45 eV"}, "hole barrier": {"bar": "missed, with an error of 0.23 eV in a change of contact in spectra, against 0.20 for predicting no change, though it met the bar in devices and, over all the spectra, for a change of channel", "least_change_taken_as_resolved": "0.45 eV"}}, "failed": {"a barrier's change between two contacts, against spectra": "an error in a change of 0.23 eV, against a bar of 0.40 and 0.20 for predicting no change, though it beat that against devices"}}, "limits": "This is an ideal, clean and static contact to an undoped sheet, unlike a metal that is evaporated straight onto one. The free sheet's edges are moved rigidly, which leaves out the contact's screening of the gap and the mixing of their states. Barriers read from transistors can be far lower. Only pure Fe, Co and Ni have spin, and no charge density wave is looked for, though a contact's free top layer can relax into one. The sheet can shift one thin slab's work function by up to about 0.3 eV.", "caution": "Some of these results are doubtful; see the notes after them.", "definitions": "The electron barrier is the sheet's conduction edge less the Fermi level, and the hole barrier the Fermi level less its valence edge. The spacing is between the two facing planes of atoms. The work of separation parts the two without letting either relax.", "free_sheet": {"structure": "quintuple layer", "lattice_A": [4.129, 4.129], "ionisation_energy_eV": 6.283, "electron_affinity_eV": 5.511}, "values": {"electron_barrier_eV": -0.896, "hole_barrier_eV": 1.668, "work_function_of_slab_underside_eV": 4.909, "vacuum_level_change_on_adding_sheet_eV": -0.138, "rigid_work_of_separation_J_per_m2": 1.722, "spacing_between_outer_planes_A": 2.124}, "cells": [{"contact_thickness": "5 planes", "contact_strains": [0.022, 0.0014], "area_A2": 59.07, "weight": 0.5, "values": {"electron_barrier_eV": -0.904, "hole_barrier_eV": 1.676, "work_function_of_slab_underside_eV": 4.904, "vacuum_level_change_on_adding_sheet_eV": -0.145, "rigid_work_of_separation_J_per_m2": 1.72, "spacing_between_outer_planes_A": 2.123}, "largest_force_eV_per_A": 0.039, "structure_from_learned_potential": {"cell_A": [[4.129, 0.0, 0.0], [0.0, 14.305, 0.0], [0.0, 0.0, 31.709]], "symbols": ["Bi", "Bi", "Se", "Se", "Se", "Bi", "Bi", "Se", "Se", "Se", "Bi", "Bi", "Se", "Se", "Se", "Bi", "Bi", "Se", "Se", "Se", "Al", "Al", "Al", "Al", "Al", "Ni", "Ni", "Ni", "Ni", "Ni", "Al", "Al", "Al", "Al", "Al", "Ni", "Ni", "Ni", "Ni", "Ni", "Al", "Al", "Al", "Al", "Al", "Ni", "Ni", "Ni", "Ni", "Ni", "Al", "Al", "Al", "Al", "Al", "Ni", "Ni", "Ni", "Ni", "Ni", "Al", "Al", "Al", "Al", "Al", "Ni", "Ni", "Ni", "Ni", "Ni"], "positions_A": [[2.795, 10.958, 23.027], [4.576, 12.792, 19.025], [2.495, 13.394, 21.112], [2.738, 10.859, 17.272], [4.885, 12.077, 24.6], [4.726, 14.619, 23.192], [7.289, 15.545, 19.28], [4.747, 16.958, 21.192], [5.929, 14.289, 16.867], [6.742, 15.796, 24.71], [2.756, 18.188, 23.067], [4.908, 19.258, 19.107], [2.834, 20.445, 20.98], [2.871, 18.089, 17.39], [4.749, 19.446, 24.587], [4.867, 21.714, 22.887], [7.063, 23.012, 19.081], [5.002, 24.111, 20.846], [5.098, 21.609, 17.345], [6.946, 22.881, 24.478], [-0.018, 0.013, 15.099], [0.023, 2.886, 15.12], [-0.007, 5.729, 15.12], [-0.014, 8.574, 15.12], [0.034, 11.406, 15.139], [2.081, 1.493, 15.009], [2.078, 4.306, 15.1], [2.051, 7.146, 15.078], [2.063, 9.995, 15.072], [2.11, 12.837, 15.015], [2.065, 0.0, 13.094], [2.065, 2.861, 13.094], [2.065, 5.722, 13.094], [2.065, 8.583, 13.094], [2.065, 11.444, 13.094], [0.0, 1.43, 13.122], [0.0, 4.292, 13.122], [0.0, 7.152, 13.122], [0.0, 10.013, 13.122], [0.0, 12.874, 13.122], [0.0, 0.0, 11.09], [0.0, 2.861, 11.09], [0.0, 5.722, 11.09], [0.0, 8.583, 11.09], [0.0, 11.444, 11.09], [2.065, 1.43, 11.075], [2.065, 4.292, 11.075], [2.065, 7.152, 11.075], [2.065, 10.013, 11.075], [2.065, 12.874, 11.075], [2.065, 0.0, 9.047], [2.065, 2.861, 9.047], [2.065, 5.722, 9.047], [2.065, 8.583, 9.047], [2.065, 11.444, 9.047], [0.0, 1.43, 9.102], [0.0, 4.292, 9.102], [0.0, 7.152, 9.102], [0.0, 10.013, 9.102], [0.0, 12.874, 9.102], [0.0, 0.0, 7.0], [0.0, 2.861, 7.0], [0.0, 5.722, 7.0], [0.0, 8.583, 7.0], [0.0, 11.444, 7.0], [2.065, 1.43, 7.124], [2.065, 4.292, 7.124], [2.065, 7.152, 7.124], [2.065, 10.013, 7.124], [2.065, 12.874, 7.124]]}, "structure_after_dft": {"cell_A": [[4.129, 0.0, 0.0], [0.0, 14.305, 0.0], [0.0, 0.0, 31.709]], "symbols": ["Bi", "Bi", "Se", "Se", "Se", "Bi", "Bi", "Se", "Se", "Se", "Bi", "Bi", "Se", "Se", "Se", "Bi", "Bi", "Se", "Se", "Se", "Al", "Al", "Al", "Al", "Al", "Ni", "Ni", "Ni", "Ni", "Ni", "Al", "Al", "Al", "Al", "Al", "Ni", "Ni", "Ni", "Ni", "Ni", "Al", "Al", "Al", "Al", "Al", "Ni", "Ni", "Ni", "Ni", "Ni", "Al", "Al", "Al", "Al", "Al", "Ni", "Ni", "Ni", "Ni", "Ni", "Al", "Al", "Al", "Al", "Al", "Ni", "Ni", "Ni", "Ni", "Ni"], "positions_A": [[2.853, 10.951, 22.961], [4.592, 12.769, 19.018], [2.462, 13.414, 21.08], [2.732, 10.838, 17.253], [4.938, 12.077, 24.532], [4.741, 14.632, 23.176], [7.294, 15.539, 19.283], [4.804, 16.942, 21.184], [5.953, 14.279, 16.863], [6.737, 15.773, 24.708], [2.794, 18.191, 23.037], [4.865, 19.267, 19.071], [2.822, 20.416, 20.999], [2.824, 18.114, 17.359], [4.804, 19.438, 24.564], [4.873, 21.712, 22.864], [7.084, 22.995, 19.067], [5.004, 24.105, 20.878], [5.107, 21.624, 17.326], [6.941, 22.893, 24.442], [-0.03, 0.007, 15.098], [0.017, 2.881, 15.111], [-0.014, 5.724, 15.106], [-0.015, 8.579, 15.114], [0.03, 11.413, 15.127], [2.071, 1.488, 15.0], [2.074, 4.298, 15.081], [2.044, 7.149, 15.06], [2.063, 10.008, 15.059], [2.102, 12.829, 15.013], [2.065, 0.0, 13.086], [2.065, 2.861, 13.086], [2.065, 5.722, 13.086], [2.065, 8.583, 13.086], [2.065, 11.444, 13.086], [0.0, 1.43, 13.127], [0.0, 4.292, 13.127], [0.0, 7.152, 13.127], [0.0, 10.013, 13.127], [0.0, 12.874, 13.127], [0.0, 0.0, 11.1], [0.0, 2.861, 11.1], [0.0, 5.722, 11.1], [0.0, 8.583, 11.1], [0.0, 11.444, 11.1], [2.065, 1.43, 11.076], [2.065, 4.292, 11.076], [2.065, 7.152, 11.076], [2.065, 10.013, 11.076], [2.065, 12.874, 11.076], [2.065, 0.0, 9.074], [2.065, 2.861, 9.074], [2.065, 5.722, 9.074], [2.065, 8.583, 9.074], [2.065, 11.444, 9.074], [0.0, 1.43, 9.095], [0.0, 4.292, 9.095], [0.0, 7.152, 9.095], [0.0, 10.013, 9.095], [0.0, 12.874, 9.095], [0.0, 0.0, 7.002], [0.0, 2.861, 7.002], [0.0, 5.722, 7.002], [0.0, 8.583, 7.002], [0.0, 11.444, 7.002], [2.065, 1.43, 7.172], [2.065, 4.292, 7.172], [2.065, 7.152, 7.172], [2.065, 10.013, 7.172], [2.065, 12.874, 7.172]]}}, {"contact_thickness": "6 planes", "contact_strains": [0.022, 0.0014], "area_A2": 59.07, "weight": 0.5, "values": {"electron_barrier_eV": -0.889, "hole_barrier_eV": 1.66, "work_function_of_slab_underside_eV": 4.914, "vacuum_level_change_on_adding_sheet_eV": -0.132, "rigid_work_of_separation_J_per_m2": 1.724, "spacing_between_outer_planes_A": 2.126}, "largest_force_eV_per_A": 0.039, "structure_from_learned_potential": {"cell_A": [[4.129, 0.0, 0.0], [0.0, 14.305, 0.0], [0.0, 0.0, 33.733]], "symbols": ["Bi", "Bi", "Se", "Se", "Se", "Bi", "Bi", "Se", "Se", "Se", "Bi", "Bi", "Se", "Se", "Se", "Bi", "Bi", "Se", "Se", "Se", "Al", "Al", "Al", "Al", "Al", "Ni", "Ni", "Ni", "Ni", "Ni", "Al", "Al", "Al", "Al", "Al", "Ni", "Ni", "Ni", "Ni", "Ni", "Al", "Al", "Al", "Al", "Al", "Ni", "Ni", "Ni", "Ni", "Ni", "Al", "Al", "Al", "Al", "Al", "Ni", "Ni", "Ni", "Ni", "Ni", "Al", "Al", "Al", "Al", "Al", "Ni", "Ni", "Ni", "Ni", "Ni", "Al", "Al", "Al", "Al", "Al", "Ni", "Ni", "Ni", "Ni", "Ni"], "positions_A": [[2.781, 10.969, 25.035], [4.566, 12.808, 21.046], [2.479, 13.408, 23.128], [2.736, 10.859, 19.283], [4.875, 12.088, 26.613], [4.715, 14.625, 25.217], [7.279, 15.56, 21.298], [4.737, 16.969, 23.208], [5.924, 14.288, 18.886], [6.73, 15.802, 26.732], [2.744, 18.196, 25.083], [4.901, 19.264, 21.127], [2.82, 20.454, 23.0], [2.864, 18.095, 19.409], [4.737, 19.456, 26.602], [4.857, 21.726, 24.905], [7.056, 23.018, 21.095], [4.994, 24.12, 22.864], [5.093, 21.616, 19.361], [6.933, 22.898, 26.494], [-0.018, 0.014, 17.115], [0.023, 2.885, 17.137], [-0.009, 5.727, 17.136], [-0.014, 8.573, 17.137], [0.036, 11.407, 17.156], [2.083, 1.494, 17.029], [2.075, 4.304, 17.117], [2.049, 7.143, 17.094], [2.064, 9.995, 17.086], [2.11, 12.84, 17.032], [2.065, 0.0, 15.113], [2.065, 2.861, 15.113], [2.065, 5.722, 15.113], [2.065, 8.583, 15.113], [2.065, 11.444, 15.113], [0.0, 1.43, 15.138], [0.0, 4.292, 15.138], [0.0, 7.152, 15.138], [0.0, 10.013, 15.138], [0.0, 12.874, 15.138], [0.0, 0.0, 13.104], [0.0, 2.861, 13.104], [0.0, 5.722, 13.104], [0.0, 8.583, 13.104], [0.0, 11.444, 13.104], [2.065, 1.43, 13.102], [2.065, 4.292, 13.102], [2.065, 7.152, 13.102], [2.065, 10.013, 13.102], [2.065, 12.874, 13.102], [2.065, 0.0, 11.086], [2.065, 2.861, 11.086], [2.065, 5.722, 11.086], [2.065, 8.583, 11.086], [2.065, 11.444, 11.086], [0.0, 1.43, 11.072], [0.0, 4.292, 11.072], [0.0, 7.152, 11.072], [0.0, 10.013, 11.072], [0.0, 12.874, 11.072], [0.0, 0.0, 9.046], [0.0, 2.861, 9.046], [0.0, 5.722, 9.046], [0.0, 8.583, 9.046], [0.0, 11.444, 9.046], [2.065, 1.43, 9.101], [2.065, 4.292, 9.101], [2.065, 7.152, 9.101], [2.065, 10.013, 9.101], [2.065, 12.874, 9.101], [2.065, 0.0, 7.0], [2.065, 2.861, 7.0], [2.065, 5.722, 7.0], [2.065, 8.583, 7.0], [2.065, 11.444, 7.0], [0.0, 1.43, 7.124], [0.0, 4.292, 7.124], [0.0, 7.152, 7.124], [0.0, 10.013, 7.124], [0.0, 12.874, 7.124]]}, "structure_after_dft": {"cell_A": [[4.129, 0.0, 0.0], [0.0, 14.305, 0.0], [0.0, 0.0, 33.733]], "symbols": ["Bi", "Bi", "Se", "Se", "Se", "Bi", "Bi", "Se", "Se", "Se", "Bi", "Bi", "Se", "Se", "Se", "Bi", "Bi", "Se", "Se", "Se", "Al", "Al", "Al", "Al", "Al", "Ni", "Ni", "Ni", "Ni", "Ni", "Al", "Al", "Al", "Al", "Al", "Ni", "Ni", "Ni", "Ni", "Ni", "Al", "Al", "Al", "Al", "Al", "Ni", "Ni", "Ni", "Ni", "Ni", "Al", "Al", "Al", "Al", "Al", "Ni", "Ni", "Ni", "Ni", "Ni", "Al", "Al", "Al", "Al", "Al", "Ni", "Ni", "Ni", "Ni", "Ni", "Al", "Al", "Al", "Al", "Al", "Ni", "Ni", "Ni", "Ni", "Ni"], "positions_A": [[2.841, 10.961, 24.979], [4.586, 12.777, 21.041], [2.466, 13.419, 23.098], [2.717, 10.844, 19.267], [4.929, 12.089, 26.554], [4.737, 14.638, 25.193], [7.288, 15.555, 21.295], [4.795, 16.952, 23.2], [5.946, 14.287, 18.878], [6.74, 15.773, 26.726], [2.789, 18.203, 25.056], [4.853, 19.275, 21.096], [2.809, 20.424, 23.028], [2.816, 18.124, 19.382], [4.795, 19.446, 26.583], [4.862, 21.726, 24.884], [7.075, 23.002, 21.078], [4.997, 24.112, 22.901], [5.102, 21.627, 19.342], [6.928, 22.906, 26.465], [-0.029, 0.008, 17.111], [0.015, 2.88, 17.122], [-0.014, 5.725, 17.121], [-0.018, 8.579, 17.127], [0.027, 11.413, 17.14], [2.073, 1.49, 17.016], [2.072, 4.299, 17.097], [2.043, 7.148, 17.076], [2.057, 10.008, 17.077], [2.104, 12.834, 17.03], [2.065, 0.0, 15.1], [2.065, 2.861, 15.1], [2.065, 5.722, 15.1], [2.065, 8.583, 15.1], [2.065, 11.444, 15.1], [0.0, 1.43, 15.14], [0.0, 4.292, 15.14], [0.0, 7.152, 15.14], [0.0, 10.013, 15.14], [0.0, 12.874, 15.14], [0.0, 0.0, 13.108], [0.0, 2.861, 13.108], [0.0, 5.722, 13.108], [0.0, 8.583, 13.108], [0.0, 11.444, 13.108], [2.065, 1.43, 13.1], [2.065, 4.292, 13.1], [2.065, 7.152, 13.1], [2.065, 10.013, 13.1], [2.065, 12.874, 13.1], [2.065, 0.0, 11.096], [2.065, 2.861, 11.096], [2.065, 5.722, 11.096], [2.065, 8.583, 11.096], [2.065, 11.444, 11.096], [0.0, 1.43, 11.079], [0.0, 4.292, 11.079], [0.0, 7.152, 11.079], [0.0, 10.013, 11.079], [0.0, 12.874, 11.079], [0.0, 0.0, 9.073], [0.0, 2.861, 9.073], [0.0, 5.722, 9.073], [0.0, 8.583, 9.073], [0.0, 11.444, 9.073], [2.065, 1.43, 9.1], [2.065, 4.292, 9.1], [2.065, 7.152, 9.1], [2.065, 10.013, 9.1], [2.065, 12.874, 9.1], [2.065, 0.0, 7.004], [2.065, 2.861, 7.004], [2.065, 5.722, 7.004], [2.065, 8.583, 7.004], [2.065, 11.444, 7.004], [0.0, 1.43, 7.167], [0.0, 4.292, 7.167], [0.0, 7.152, 7.167], [0.0, 10.013, 7.167], [0.0, 12.874, 7.167]]}}], "notes_on_the_results": {"notes": ["in the second cell, the atoms of the sheet's lowest plane lie from 1.79 to 2.29 Å over the contact's top plane, and the barriers are means over places that differ by up to 0.35 eV", "in the slab's own method the sheet's conduction edge lies at −0.39 eV from the Fermi level, so with 0.1 eV of smearing electrons enter that band and hold the Fermi level there; the electron barrier uses HSE06's edge with its spin–orbit shift, which lies at −0.51 eV from that one", "a negative electron barrier means that there is none, and its size is overstated, by up to 0.51 eV, since in the slab's own method, which has no spin–orbit coupling, that band begins to fill so much later", "a bond in the sheet has changed by over 10%, so the barriers only say where the free sheet's edges would lie"]}, "run_times": ["starting structure from the learned potential PET-MAD, 2 runs (70 to 80 atoms): 62 to 101 s each on 16 vCPUs (AMD EPYC, Intel Xeon).", "r²SCAN+rVV10 relaxation in our DFT code, 2 runs (70 to 80 atoms): 265 to 504 s each on 16 vCPUs (AMD EPYC).", "r²SCAN+rVV10 single point in our DFT code, 2 runs (70 to 80 atoms): 155 to 206 s each on 60 vCPUs (AMD EPYC).", "r²SCAN+rVV10 single points on the whole and its two parts in our DFT code, 2 runs (70 to 80 atoms): 269 to 285 s each on 16 vCPUs (AMD EPYC).", "HSE06 run on the free sheet of Bi₂Se₃ for its spin–orbit shifts, without the coupling, started from r²SCAN, in our DFT code (5 atoms): 58 s on 16 vCPUs (Intel Xeon).", "HSE06 run on the free sheet of Bi₂Se₃ for its spin–orbit shifts, with the coupling, started from r²SCAN, in our DFT code (5 atoms): 725 s on 16 vCPUs (Intel Xeon)."]}